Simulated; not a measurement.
{"formula": "V3Al7", "space_group": "C2/m", "property": "relaxed structure and formation energy", "method": {"name": "r²SCAN", "program": "dft", "known_error": "On magnetic metals in our tests, it missed measured formation enthalpies by 0.08 eV per atom and volumes by 2% on average. Its competing phases and elements may have used any of our builds. Put on one zero, their energies agreed within 0.13 meV per atom in nine of ten, but about one magnetic run in fifty ended in another state."}, "notes": ["A learned potential took the relaxation's first steps, and DFT finished it. No distortion of lower symmetry was looked for, except any that an order of spins or orbitals brings, so the crystal may be unstable against one.", "The hull is built from a list of measured and predicted phases of these elements, in the same method. Most of those were relaxed by a learned potential and then loosely by DFT, which in a few left the potential's cell as it was.", "In our tests the cohesive energies of 22 transition metals missed by 0.4 eV per atom on average, and a compound carries its elements' errors in proportion.", "The states at the Fermi level are averaged over about 0.1 eV.", "A label such as V1 counts that element's sites, in the structure's order.", "The formation energy is relative to bcc V and fcc Al.", "Our list of phases has no other structure of this formula, so none was compared.", "r²SCAN can give a metal moments that are too large, or that the real one lacks, and can choose the wrong order."], "structure": {"cell": {"a": 14.051, "b": 3.751, "c": 5.589, "beta": 98.19}, "sites": [["V", "2a", 0, 0, 0], ["V", "4i", 0.195, 0, 0.6055], ["Al", "2c", 0, 0, 0.5], ["Al", "4i", 0.2033, 0, 0.1063], ["Al", "4i", 0.3953, 0, 0.6984], ["Al", "4i", 0.4026, 0, 0.1993]], "relaxed_in": "r²SCAN", "before_relaxation": {"source": "a calculated one from the Alexandria database", "space_group": "C2/m", "cell": {"a": 14.103, "b": 3.794, "c": 5.569, "beta": 99.13}, "sites": [["V", "2a", 0, 0, 0], ["V", "4i", 0.1921, 0, 0.6059], ["Al", "2c", 0, 0, 0.5], ["Al", "4i", 0.2052, 0, 0.1085], ["Al", "4i", 0.3927, 0, 0.6973], ["Al", "4i", 0.4027, 0, 0.1977]]}}, "values": {"formation_energy_eV_per_atom": -0.256, "energy_above_hull_meV_per_atom": 75, "cohesive_energy_eV_per_atom": 4.17, "band_gap_eV": 0.0, "states_at_fermi_level_per_eV_per_atom": 0.45, "unenhanced_sommerfeld_coefficient_mJ_per_K2_per_mol_of_atoms": 1.06, "density_g_per_cm3": 3.89, "volume_Å3_per_atom": 14.58, "magnetic_order": "antiferromagnetic", "kind_of_order_is_decided_in_this_method": true, "net_moment_μB_per_formula_unit": 0.0, "dimensions_of_bonding": 3, "is_polar": false, "nearest_neighbours_Å": {"V–Al": 2.65, "Al–Al": 2.66}, "neighbours": {"V1": "12 Al at 2.66 to 2.83 Å [cuboctahedron]", "V2": "10 Al at 2.65 to 2.81 Å and 2 V at 2.80 Å [cuboctahedron]", "Al1": "8 Al (4 at 2.72 and 4 at 2.75 Å) and 4 V (2 at 2.72 and 2 at 2.79 Å) [cuboctahedron]", "Al2": "7 Al (4 at 2.66, 1 at 2.77 and 2 at 2.82 Å) and 5 V at 2.74 to 2.83 Å [cuboctahedron]", "Al3": "7 Al at 2.66 to 2.82 Å and 5 V (2 at 2.72, 1 at 2.79 and 2 at 2.80 Å) [cuboctahedron]", "Al4": "4 V (2 at 2.65 and 2 at 2.66 Å) and 8 Al at 2.75 to 2.82 Å [cuboctahedron]"}, "lowest_mixture_of_other_formulas": [{"formula": "VAl3", "space_group": "I4/mmm", "share_of_atoms": 0.8, "formation_energy_eV_per_atom": -0.336, "structure_is_from": "the Materials Project"}, {"formula": "VAl", "space_group": "Cmmm", "share_of_atoms": 0.2, "formation_energy_eV_per_atom": -0.31, "structure_is_from": "the Materials Project"}], "energy_above_that_mixture_meV_per_atom": 75}, "notes_on_the_results": {"notes": ["The relaxed crystal is itself among the listed phases, one from Alexandria."]}, "run_times": {"relaxation_and_ground_state": ["The learned potential PET-OMat, first guess at the structure, which DFT may not use (10 atoms): 7 s on 4 vCPUs (Intel Xeon).", "r²SCAN single point, 28 runs: from 4 s (10 atoms, 240 k-points, light settings) to 50 s (20 atoms, 144 k-points, spin-polarised, light settings) on 4 vCPUs, summing to 13 min.", "r²SCAN single point, 2 runs (20 atoms, 144 k-points, spin-polarised, light settings): 3 s each on one H100 GPU.", "r²SCAN single point, 3 runs (spin-polarised): from 12 s (20 atoms, 120 k-points, light settings) to 35 s (20 atoms, 378 k-points) on 16 vCPUs, summing to 81 s.", "r²SCAN relaxation, 2 runs (10 atoms, 288 k-points, spin-polarised): 27 s (7 steps) and 55 s (10 steps) on 16 vCPUs.", "r²SCAN relaxation, 2 runs (10 atoms, 288 k-points, spin-polarised): 52 s (7 steps) and 1.8 min (10 steps) on 4 vCPUs (Intel Xeon).", "r²SCAN relaxation (20 atoms, 140 k-points, spin-polarised, 9 steps): 6 s on one H100 GPU.", "r²SCAN single point with band energies (20 atoms, 378 k-points, bands at 226 k-points, spin-polarised): 45 s on 16 vCPUs (AMD EPYC).", "Together these used 2.0 vCPU-hours and 12 s of an H100."]}}